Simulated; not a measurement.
{"material": "amorphous Si₀.₈Sm₀.₂O₁.₉ on 4H-SiC", "family": "amorphous insulators on GaN and silicon carbide", "design": {"channel": "4H-SiC", "host": "Si", "guest": "Sm", "share": 0.2, "nitrogen": 0}, "what": "one periodic stack of amorphous Si₀.₈Sm₀.₂O₁.₉ and 4H-SiC(0001), with two interfaces", "formula": "Sm8C120H24O88Si152", "method": "Quenched from the melt with the learned potential PET-MAD, and partly relaxed in r²SCAN (our DFT code) with the channel's inner planes held. The barriers use this stack's line-up, HSE06 edges for the channel, and dielectric-dependent PBE0 edges for the vibrating glass. The channel is two mirrored halves, whose backs are capped with hydrogen and face each other across a gap.", "check_against_measurements": {"summary": "Barriers for holes were compared with 18 photoemission values from three groups, mostly of simple oxides on GaN. A change of insulator within one group's values was 0.63 eV off, against 1.03 eV for predicting no change, but among the metal oxides alone it was hardly better than predicting no change. Barriers for electrons failed the same check (1.6 eV off, no better than no change), and oxynitrides, the interface's own dipole and the other properties are unchecked.", "properties": {"barrier for holes": {"bar": "missed, with an error in a change of 0.63 eV, where 0.5 was allowed and predicting no change gives 1.03", "least_change_taken_as_resolved": "0.65 eV"}}, "failed": {"barrier for electrons": "an error in a change of 1.63 eV, against a bar of 0.50 and 1.60 for predicting no change"}}, "known_limit": "Against 12 measured cases on GaN and SiC, ten of this method's conduction edges were within about 0.8 eV, as often high as low. MgO's was about 3 eV too low, and that of an oxide of Al and Ti 1.5 eV too high. So a change in the barrier for electrons between insulators was no better than predicting none. Where our DFT code holds a lanthanide's 4f shell in the core, it uses pslibrary's PAW files with an added f projector. That projector was set by agreement with VASP, so a repeat in VASP isn't wholly independent.", "caveats": ["The learned potential treated Sm as Y. DFT has Sm with its 4f shell in the core, so the edges leave out any 4f levels.", "By our own rule, a cell is partly crystallised if its cations' strongest Bragg peak is over half a perfect crystal's. Glassy ones have 0.15 to 0.4 of it, and some lie between.", "The hybrid's gaps of these glasses can miss those of real films by about 2 eV either way. Silica's is 9.9 eV against a measured 8.9 (Afanas'ev and Stesmans, 2000), and MgO's barriers on GaN are 2.3 eV for holes and 0.1 for electrons, against a measured 1.2 and 2.8 (Supardan and colleagues, 2019)."], "against_photoemission": "This very pair wasn't compared. In the check's SiO₂ on 4H-SiC, the insulator's conduction edge over the channel's valence edge is 0.13 eV above one group's measured value, and the barrier for holes is 0.88 eV above one group's measured value. This design may miss by another amount.", "quench_ps": 13.8, "partly_crystallised": false, "strongest_bragg_peak_of_the_cations": 0.192, "barriers_ev": {"electrons": 2.099, "holes": 2.954}, "r2scan_gap_at_one_k_point_ev": 1.133, "largest_force_left_ev_angstrom": 0.141, "structure_from_learned_potential": {"lattice_angstrom": [[9.228, 5.328, 0.0], [-9.228, 5.328, 0.0], [0.0, 0.0, 48.072]], "sites_fractional": [["Si", 0.0038, 0.5042, 0.5682], ["Si", 0.1685, 0.8394, 0.57], ["Si", 0.0065, 0.0044, 0.5703], ["Si", 0.1682, 0.3368, 0.5677], ["Si", 0.3336, 0.6694, 0.5684], ["Si", 0.3346, 0.1692, 0.5706], ["Si", 0.5002, 0.5133, 0.5704], ["Si", 0.674, 0.8456, 0.5688], ["Si", 0.5027, 0.0002, 0.5708], ["Si", 0.6722, 0.3412, 0.5712], ["Si", 0.8326, 0.6692, 0.5685], ["Si", 0.8418, 0.1763, 0.5698], ["C", 0.1685, 0.6729, 0.5569], ["C", 0.3385, 0.0042, 0.5572], ["C", 0.1705, 0.1704, 0.5565], ["C", 0.3336, 0.5033, 0.5558], ["C", 0.5025, 0.8365, 0.5564], ["C", 0.503, 0.3413, 0.5595], ["C", 0.6683, 0.6744, 0.5566], ["C", 0.842, 0.0095, 0.557], ["C", 0.6695, 0.1711, 0.5588], ["C", 0.8357, 0.5031, 0.5564], ["C", 0.0006, 0.8359, 0.5567], ["C", 0.0028, 0.3381, 0.555], ["Si", 0.1668, 0.668, 0.5175], ["Si", 0.3344, 0.0006, 0.5179], ["Si", 0.1671, 0.1669, 0.5175], ["Si", 0.3335, 0.5004, 0.517], ["Si", 0.5002, 0.8339, 0.5174], ["Si", 0.5003, 0.3347, 0.5185], ["Si", 0.6666, 0.668, 0.5175], ["Si", 0.8354, 0.0019, 0.5176], ["Si", 0.667, 0.1675, 0.5183], ["Si", 0.8335, 0.5, 0.5173], ["Si", 0.0, 0.8338, 0.5176], ["Si", 0.0, 0.3336, 0.5167], ["C", 0.1667, 0.5, 0.5047], ["C", 0.3333, 0.8333, 0.5047], ["C", 0.1667, 1.0, 0.5047], ["C", 0.3333, 0.3333, 0.5047], ["C", 0.5, 0.6667, 0.5047], ["C", 0.5, 0.1667, 0.5047], ["C", 0.6667, 0.5, 0.5047], ["C", 0.8333, 0.8333, 0.5047], ["C", 0.6667, 1.0, 0.5047], ["C", 0.8333, 0.3333, 0.5047], ["C", 0.0, 0.6667, 0.5047], ["C", 0.0, 0.1667, 0.5047], ["Si", 0.1667, 0.5, 0.4653], ["Si", 0.3333, 0.8333, 0.4653], ["Si", 0.1667, 1.0, 0.4653], ["Si", 0.3333, 0.3333, 0.4653], ["Si", 0.5, 0.6667, 0.4653], ["Si", 0.5, 0.1667, 0.4653], ["Si", 0.6667, 0.5, 0.4653], ["Si", 0.8333, 0.8333, 0.4653], ["Si", 0.6667, 1.0, 0.4653], ["Si", 0.8333, 0.3333, 0.4653], ["Si", 0.0, 0.6667, 0.4653], ["Si", 0.0, 0.1667, 0.4653], ["C", 0.1667, 0.6667, 0.4522], ["C", 0.3333, 0.0, 0.4522], ["C", 0.1667, 0.1667, 0.4522], ["C", 0.3333, 0.5, 0.4522], ["C", 0.5, 0.8333, 0.4522], ["C", 0.5, 0.3333, 0.4522], ["C", 0.6667, 0.6667, 0.4522], ["C", 0.8333, 0.0, 0.4522], ["C", 0.6667, 0.1667, 0.4522], ["C", 0.8333, 0.5, 0.4522], ["C", 0.0, 0.8333, 0.4522], ["C", 0.0, 0.3333, 0.4522], ["Si", 0.1667, 0.6667, 0.4129], ["Si", 0.3333, 0.0, 0.4129], ["Si", 0.1667, 0.1667, 0.4129], ["Si", 0.3333, 0.5, 0.4129], ["Si", 0.5, 0.8333, 0.4129], ["Si", 0.5, 0.3333, 0.4129], ["Si", 0.6667, 0.6667, 0.4129], ["Si", 0.8333, 0.0, 0.4129], ["Si", 0.6667, 0.1667, 0.4129], ["Si", 0.8333, 0.5, 0.4129], ["Si", 0.0, 0.8333, 0.4129], ["Si", 0.0, 0.3333, 0.4129], ["C", 1.0, 0.5, 0.4], ["C", 0.1667, 0.8333, 0.4], ["C", 0.0, 0.0, 0.4], ["C", 0.1667, 0.3333, 0.4], ["C", 0.3333, 0.6667, 0.4], ["C", 0.3333, 0.1667, 0.4], ["C", 0.5, 0.5, 0.4], ["C", 0.6667, 0.8333, 0.4], ["C", 0.5, 1.0, 0.4], ["C", 0.6667, 0.3333, 0.4], ["C", 0.8333, 0.6667, 0.4], ["C", 0.8333, 0.1667, 0.4], ["Si", 1.0, 0.5, 0.3606], ["Si", 0.1667, 0.8333, 0.3606], ["Si", 0.0, 0.0, 0.3606], ["Si", 0.1667, 0.3333, 0.3606], ["Si", 0.3333, 0.6667, 0.3606], ["Si", 0.3333, 0.1667, 0.3606], ["Si", 0.5, 0.5, 0.3606], ["Si", 0.6667, 0.8333, 0.3606], ["Si", 0.5, 1.0, 0.3606], ["Si", 0.6667, 0.3333, 0.3606], ["Si", 0.8333, 0.6667, 0.3606], ["Si", 0.8333, 0.1667, 0.3606], ["C", 0.1667, 0.6667, 0.3474], ["C", 0.3333, 0.0, 0.3474], ["C", 0.1667, 0.1667, 0.3474], ["C", 0.3333, 0.5, 0.3474], ["C", 0.5, 0.8333, 0.3474], ["C", 0.5, 0.3333, 0.3474], ["C", 0.6667, 0.6667, 0.3474], ["C", 0.8333, 0.0, 0.3474], ["C", 0.6667, 0.1667, 0.3474], ["C", 0.8333, 0.5, 0.3474], ["C", 0.0, 0.8333, 0.3474], ["C", 0.0, 0.3333, 0.3474], ["H", 0.1667, 0.6667, 0.3252], ["H", 0.3333, 0.0, 0.3252], ["H", 0.1667, 0.1667, 0.3252], ["H", 0.3333, 0.5, 0.3252], ["H", 0.5, 0.8333, 0.3252], ["H", 0.5, 0.3333, 0.3252], ["H", 0.6667, 0.6667, 0.3252], ["H", 0.8333, 0.0, 0.3252], ["H", 0.6667, 0.1667, 0.3252], ["H", 0.8333, 0.5, 0.3252], ["H", 0.0, 0.8333, 0.3252], ["H", 0.0, 0.3333, 0.3252], ["Si", 0.9913, 0.4955, 0.9973], ["Si", 0.1655, 0.8318, 0.0009], ["Si", 0.005, 0.0052, 0.9998], ["Si", 0.1697, 0.3353, 0.9989], ["Si", 0.329, 0.6672, 0.001], ["Si", 0.3352, 0.1637, 0.9985], ["Si", 0.4939, 0.4958, 0.9993], ["Si", 0.6587, 0.8264, 0.0008], ["Si", 0.4968, 0.9969, 0.0021], ["Si", 0.6646, 0.3329, 0.9974], ["Si", 0.8297, 0.6728, 0.9989], ["Si", 0.8344, 0.1597, 0.9971], ["C", 0.1591, 0.6609, 0.013], ["C", 0.3314, 0.998, 0.0143], ["C", 0.1701, 0.1698, 0.0128], ["C", 0.3316, 0.5013, 0.013], ["C", 0.4972, 0.8312, 0.0143], ["C", 0.4994, 0.3326, 0.0124], ["C", 0.6611, 0.6621, 0.0132], ["C", 0.8312, 0.9954, 0.0123], ["C", 0.6689, 0.1657, 0.0112], ["C", 0.8303, 0.5025, 0.0112], ["C", 0.9998, 0.8352, 0.0123], ["C", 0.9979, 0.3307, 0.0107], ["Si", 0.1646, 0.6649, 0.0522], ["Si", 0.3329, 0.0, 0.0528], ["Si", 0.1677, 0.1675, 0.052], ["Si", 0.333, 0.5, 0.0523], ["Si", 0.4996, 0.8329, 0.053], ["Si", 0.5001, 0.3333, 0.0517], ["Si", 0.6655, 0.6651, 0.0524], ["Si", 0.833, 0.9996, 0.052], ["Si", 0.6677, 0.1669, 0.0516], ["Si", 0.8327, 0.5007, 0.0513], ["Si", 0.0, 0.8337, 0.0521], ["Si", 0.9994, 0.3328, 0.0513], ["C", 0.1667, 0.5, 0.0654], ["C", 0.3333, 0.8333, 0.0654], ["C", 0.1667, 1.0, 0.0654], ["C", 0.3333, 0.3333, 0.0654], ["C", 0.5, 0.6667, 0.0654], ["C", 0.5, 0.1667, 0.0654], ["C", 0.6667, 0.5, 0.0654], ["C", 0.8333, 0.8333, 0.0654], ["C", 0.6667, 1.0, 0.0654], ["C", 0.8333, 0.3333, 0.0654], ["C", 0.0, 0.6667, 0.0654], ["C", 0.0, 0.1667, 0.0654], ["Si", 0.1667, 0.5, 0.1048], ["Si", 0.3333, 0.8333, 0.1048], ["Si", 0.1667, 1.0, 0.1048], ["Si", 0.3333, 0.3333, 0.1048], ["Si", 0.5, 0.6667, 0.1048], ["Si", 0.5, 0.1667, 0.1048], ["Si", 0.6667, 0.5, 0.1048], ["Si", 0.8333, 0.8333, 0.1048], ["Si", 0.6667, 1.0, 0.1048], ["Si", 0.8333, 0.3333, 0.1048], ["Si", 0.0, 0.6667, 0.1048], ["Si", 0.0, 0.1667, 0.1048], ["C", 0.1667, 0.6667, 0.1179], ["C", 0.3333, 0.0, 0.1179], ["C", 0.1667, 0.1667, 0.1179], ["C", 0.3333, 0.5, 0.1179], ["C", 0.5, 0.8333, 0.1179], ["C", 0.5, 0.3333, 0.1179], ["C", 0.6667, 0.6667, 0.1179], ["C", 0.8333, 0.0, 0.1179], ["C", 0.6667, 0.1667, 0.1179], ["C", 0.8333, 0.5, 0.1179], ["C", 0.0, 0.8333, 0.1179], ["C", 0.0, 0.3333, 0.1179], ["Si", 0.1667, 0.6667, 0.1571], ["Si", 0.3333, 0.0, 0.1571], ["Si", 0.1667, 0.1667, 0.1571], ["Si", 0.3333, 0.5, 0.1571], ["Si", 0.5, 0.8333, 0.1571], ["Si", 0.5, 0.3333, 0.1571], ["Si", 0.6667, 0.6667, 0.1571], ["Si", 0.8333, 0.0, 0.1571], ["Si", 0.6667, 0.1667, 0.1571], ["Si", 0.8333, 0.5, 0.1571], ["Si", 0.0, 0.8333, 0.1571], ["Si", 0.0, 0.3333, 0.1571], ["C", 1.0, 0.5, 0.1701], ["C", 0.1667, 0.8333, 0.1701], ["C", 0.0, 0.0, 0.1701], ["C", 0.1667, 0.3333, 0.1701], ["C", 0.3333, 0.6667, 0.1701], ["C", 0.3333, 0.1667, 0.1701], ["C", 0.5, 0.5, 0.1701], ["C", 0.6667, 0.8333, 0.1701], ["C", 0.5, 1.0, 0.1701], ["C", 0.6667, 0.3333, 0.1701], ["C", 0.8333, 0.6667, 0.1701], ["C", 0.8333, 0.1667, 0.1701], ["Si", 1.0, 0.5, 0.2095], ["Si", 0.1667, 0.8333, 0.2095], ["Si", 0.0, 0.0, 0.2095], ["Si", 0.1667, 0.3333, 0.2095], ["Si", 0.3333, 0.6667, 0.2095], ["Si", 0.3333, 0.1667, 0.2095], ["Si", 0.5, 0.5, 0.2095], ["Si", 0.6667, 0.8333, 0.2095], ["Si", 0.5, 1.0, 0.2095], ["Si", 0.6667, 0.3333, 0.2095], ["Si", 0.8333, 0.6667, 0.2095], ["Si", 0.8333, 0.1667, 0.2095], ["C", 0.1667, 0.6667, 0.2226], ["C", 0.3333, 0.0, 0.2226], ["C", 0.1667, 0.1667, 0.2226], ["C", 0.3333, 0.5, 0.2226], ["C", 0.5, 0.8333, 0.2226], ["C", 0.5, 0.3333, 0.2226], ["C", 0.6667, 0.6667, 0.2226], ["C", 0.8333, 0.0, 0.2226], ["C", 0.6667, 0.1667, 0.2226], ["C", 0.8333, 0.5, 0.2226], ["C", 0.0, 0.8333, 0.2226], ["C", 0.0, 0.3333, 0.2226], ["H", 0.1667, 0.6667, 0.2449], ["H", 0.3333, 0.0, 0.2449], ["H", 0.1667, 0.1667, 0.2449], ["H", 0.3333, 0.5, 0.2449], ["H", 0.5, 0.8333, 0.2449], ["H", 0.5, 0.3333, 0.2449], ["H", 0.6667, 0.6667, 0.2449], ["H", 0.8333, 0.0, 0.2449], ["H", 0.6667, 0.1667, 0.2449], ["H", 0.8333, 0.5, 0.2449], ["H", 0.0, 0.8333, 0.2449], ["H", 0.0, 0.3333, 0.2449], ["Si", 0.1869, 0.4127, 0.6684], ["O", 0.9515, 0.9314, 0.7092], ["Sm", 0.509, 0.1539, 0.9376], ["O", 0.4469, 0.7782, 0.6998], ["O", 0.6837, 0.0346, 0.6499], ["O", 0.8039, 0.8685, 0.8597], ["O", 0.5296, 0.9119, 0.8471], ["O", 0.3306, 0.3152, 0.9214], ["O", 0.296, 0.158, 0.8227], ["O", 0.1812, 0.9099, 0.7845], ["O", 0.8414, 0.3288, 0.9129], ["O", 0.0303, 0.0045, 0.604], ["Si", 0.2513, 0.2432, 0.8443], ["O", 0.3268, 0.5458, 0.9236], ["O", 0.6922, 0.7492, 0.7245], ["Si", 0.9309, 0.0716, 0.944], ["Sm", 0.6744, 0.1055, 0.8253], ["Si", 0.8287, 0.376, 0.7665], ["O", 0.8208, 0.0049, 0.7452], ["Si", 0.3245, 0.8296, 0.9544], ["O", 0.3309, 0.6619, 0.6021], ["O", 0.3192, 0.3343, 0.7716], ["O", 0.8533, 0.5689, 0.9213], ["O", 0.5468, 0.4569, 0.7201], ["O", 0.5166, 0.7689, 0.6407], ["Si", 0.3313, 0.4273, 0.9442], ["O", 0.8694, 0.2065, 0.6043], ["Si", 0.8553, 0.8759, 0.7367], ["O", 0.6111, 0.0824, 0.9034], ["O", 0.6634, 0.3245, 0.9641], ["O", 0.4322, 0.583, 0.801], ["O", 0.2579, 0.7241, 0.7927], ["Si", 0.0429, 0.9313, 0.785], ["Si", 0.3208, 0.6424, 0.7162], ["O", 0.3727, 0.1227, 0.8963], ["O", 0.2779, 0.1493, 0.7318], ["Si", 0.1532, 0.6, 0.7703], ["O", 0.3146, 0.5019, 0.6463], ["O", 0.9693, 0.4811, 0.9633], ["O", 0.7984, 0.0072, 0.811], ["Si", 0.8337, 0.9003, 0.8267], ["O", 0.4064, 0.5795, 0.735], ["O", 0.2898, 0.6814, 0.8796], ["O", 0.3126, 0.1454, 0.6042], ["Si", 0.9334, 0.4797, 0.9303], ["O", 0.9777, 0.9033, 0.8157], ["O", 0.028, 0.3672, 0.6493], ["Si", 0.6809, 0.6967, 0.8598], ["O", 0.1711, 0.461, 0.7782], ["O", 0.3467, 0.1545, 0.9656], ["O", 0.8786, 0.2815, 0.7474], ["Si", 0.7475, 0.514, 0.6237], ["O", 0.189, 0.3496, 0.9647], ["Si", 0.1937, 0.203, 0.7513], ["O", 0.6396, 0.8045, 0.9669], ["O", 0.0187, 0.0286, 0.9661], ["Si", 0.5883, 0.5818, 0.801], ["O", 0.2055, 0.5192, 0.6938], ["Sm", 0.3949, 0.9379, 0.8805], ["Sm", 0.1584, 0.0776, 0.6917], ["Si", 0.7102, 0.5465, 0.9065], ["O", 0.0922, 0.5689, 0.9168], ["O", 0.8706, 0.1676, 0.8752], ["O", 0.3277, 0.6891, 0.9671], ["O", 0.8226, 0.7061, 0.9655], ["Si", 0.7731, 0.6179, 0.6679], ["O", 0.1534, 0.342, 0.6019], ["Si", 0.5628, 0.594, 0.7378], ["O", 0.978, 0.5326, 0.7722], ["O", 0.0086, 0.4881, 0.6022], ["O", 0.6904, 0.364, 0.6058], ["O", 0.6972, 0.2468, 0.8593], ["Si", 0.6015, 0.9267, 0.6242], ["O", 0.7072, 0.7142, 0.8208], ["Si", 0.7358, 0.765, 0.9462], ["O", 0.383, 0.3366, 0.8658], ["Sm", 0.6707, 0.8723, 0.6854], ["O", 0.1367, 0.3975, 0.8837], ["O", 0.8741, 0.5647, 0.6478], ["O", 0.3453, 0.8731, 0.923], ["O", 0.5146, 0.9864, 0.6051], ["O", 0.4509, 0.018, 0.799], ["O", 0.6495, 0.2927, 0.694], ["Si", 0.6792, 0.4238, 0.7146], ["O", 0.4942, 0.5473, 0.6038], ["Si", 0.0342, 0.2222, 0.886], ["O", 0.7313, 0.4123, 0.7452], ["O", 0.2134, 0.6576, 0.7388], ["Si", 0.4176, 0.6147, 0.624], ["O", 0.9211, 0.8266, 0.7618], ["O", 0.6285, 0.6085, 0.7683], ["O", 0.7427, 0.6034, 0.8741], ["Si", 0.7513, 0.2102, 0.888], ["O", 0.1688, 0.8597, 0.6036], ["O", 0.6554, 0.6467, 0.9216], ["Sm", 0.7881, 0.2526, 0.6697], ["O", 0.6317, 0.5066, 0.647], ["O", 0.6889, 0.8824, 0.602], ["Si", 0.9073, 0.1668, 0.7317], ["Si", 0.1713, 0.0014, 0.6188], ["O", 0.4727, 0.4918, 0.9649], ["O", 0.8096, 0.6484, 0.6019], ["Si", 0.0184, 0.3518, 0.6153], ["Si", 0.2825, 0.4283, 0.7944], ["O", 0.7748, 0.7673, 0.6661], ["O", 0.8413, 0.1398, 0.6996], ["O", 0.104, 0.1582, 0.8631], ["O", 0.8269, 0.9158, 0.9291], ["O", 0.1774, 0.9994, 0.6513], ["Sm", 0.3735, 0.6961, 0.8393], ["O", 0.5836, 0.377, 0.905], ["O", 0.0244, 0.1732, 0.9183], ["O", 0.1717, 0.2619, 0.6745], ["O", 0.2248, 0.3576, 0.8243], ["O", 0.0881, 0.0923, 0.7746], ["Si", 0.2151, 0.5502, 0.9014], ["Si", 0.2872, 0.885, 0.806], ["O", 0.7977, 0.5718, 0.6985], ["O", 0.4756, 0.9732, 0.9679], ["O", 0.0844, 0.2319, 0.7315], ["O", 0.8498, 0.1418, 0.9627], ["O", 0.567, 0.4329, 0.8108], ["Sm", 0.465, 0.2283, 0.7919], ["Si", 0.4106, 0.2874, 0.8958], ["O", 0.5153, 0.6364, 0.86], ["O", 0.7192, 0.2805, 0.7906], ["O", 0.2567, 0.8468, 0.8379], ["O", 0.1813, 0.8282, 0.9669]]}, "structure_after_r2scan": {"lattice_angstrom": [[9.228, 5.328, 0.0], [-9.228, 5.328, 0.0], [0.0, 0.0, 48.072]], "sites_fractional": [["Si", 0.0033, 0.5017, 0.5685], ["Si", 0.1678, 0.8358, 0.5698], ["Si", 0.0055, 0.0011, 0.5705], ["Si", 0.1684, 0.3339, 0.5678], ["Si", 0.333, 0.6659, 0.5687], ["Si", 0.3336, 0.1657, 0.5708], ["Si", 0.4999, 0.5094, 0.5704], ["Si", 0.673, 0.842, 0.5689], ["Si", 0.5009, 0.9963, 0.5709], ["Si", 0.6705, 0.3373, 0.571], ["Si", 0.8322, 0.6661, 0.5691], ["Si", 0.8406, 0.1732, 0.5702], ["C", 0.1683, 0.6698, 0.5571], ["C", 0.3376, 0.0015, 0.5572], ["C", 0.1697, 0.1678, 0.5567], ["C", 0.3335, 0.5006, 0.5558], ["C", 0.5014, 0.8332, 0.5565], ["C", 0.5019, 0.3379, 0.5595], ["C", 0.6684, 0.6716, 0.5569], ["C", 0.841, 0.0067, 0.5573], ["C", 0.6684, 0.1679, 0.559], ["C", 0.8352, 0.5005, 0.5567], ["C", 0.9994, 0.8326, 0.5568], ["C", 0.0023, 0.3356, 0.5553], ["Si", 0.1668, 0.6675, 0.5175], ["Si", 0.3344, 0.0001, 0.5179], ["Si", 0.167, 0.1665, 0.5176], ["Si", 0.3335, 0.4999, 0.5171], ["Si", 0.4999, 0.8332, 0.5175], ["Si", 0.4999, 0.334, 0.5185], ["Si", 0.6667, 0.6676, 0.5176], ["Si", 0.8355, 0.0016, 0.5177], ["Si", 0.6669, 0.1669, 0.5183], ["Si", 0.8336, 0.4998, 0.5175], ["Si", 0.9996, 0.8331, 0.5177], ["Si", 1.0, 0.3332, 0.5169], ["C", 0.1667, 0.5, 0.5047], ["C", 0.3333, 0.8333, 0.5047], ["C", 0.1667, 1.0, 0.5047], ["C", 0.3333, 0.3333, 0.5047], ["C", 0.5, 0.6667, 0.5047], ["C", 0.5, 0.1667, 0.5047], ["C", 0.6667, 0.5, 0.5047], ["C", 0.8333, 0.8333, 0.5047], ["C", 0.6667, 1.0, 0.5047], ["C", 0.8333, 0.3333, 0.5047], ["C", 0.0, 0.6667, 0.5047], ["C", 0.0, 0.1667, 0.5047], ["Si", 0.1667, 0.5, 0.4653], ["Si", 0.3333, 0.8333, 0.4653], ["Si", 0.1667, 1.0, 0.4653], ["Si", 0.3333, 0.3333, 0.4653], ["Si", 0.5, 0.6667, 0.4653], ["Si", 0.5, 0.1667, 0.4653], ["Si", 0.6667, 0.5, 0.4653], ["Si", 0.8333, 0.8333, 0.4653], ["Si", 0.6667, 1.0, 0.4653], ["Si", 0.8333, 0.3333, 0.4653], ["Si", 0.0, 0.6667, 0.4653], ["Si", 0.0, 0.1667, 0.4653], ["C", 0.1667, 0.6667, 0.4522], ["C", 0.3333, 0.0, 0.4522], ["C", 0.1667, 0.1667, 0.4522], ["C", 0.3333, 0.5, 0.4522], ["C", 0.5, 0.8333, 0.4522], ["C", 0.5, 0.3333, 0.4522], ["C", 0.6667, 0.6667, 0.4522], ["C", 0.8333, 0.0, 0.4522], ["C", 0.6667, 0.1667, 0.4522], ["C", 0.8333, 0.5, 0.4522], ["C", 0.0, 0.8333, 0.4522], ["C", 0.0, 0.3333, 0.4522], ["Si", 0.1667, 0.6667, 0.4129], ["Si", 0.3333, 0.0, 0.4129], ["Si", 0.1667, 0.1667, 0.4129], ["Si", 0.3333, 0.5, 0.4129], ["Si", 0.5, 0.8333, 0.4129], ["Si", 0.5, 0.3333, 0.4129], ["Si", 0.6667, 0.6667, 0.4129], ["Si", 0.8333, 0.0, 0.4129], ["Si", 0.6667, 0.1667, 0.4129], ["Si", 0.8333, 0.5, 0.4129], ["Si", 0.0, 0.8333, 0.4129], ["Si", 0.0, 0.3333, 0.4129], ["C", 1.0, 0.5, 0.4], ["C", 0.1667, 0.8333, 0.4], ["C", 0.0, 0.0, 0.4], ["C", 0.1667, 0.3333, 0.4], ["C", 0.3333, 0.6667, 0.4], ["C", 0.3333, 0.1667, 0.4], ["C", 0.5, 0.5, 0.4], ["C", 0.6667, 0.8333, 0.4], ["C", 0.5, 1.0, 0.4], ["C", 0.6667, 0.3333, 0.4], ["C", 0.8333, 0.6667, 0.4], ["C", 0.8333, 0.1667, 0.4], ["Si", 1.0, 0.5, 0.3606], ["Si", 0.1667, 0.8333, 0.3606], ["Si", 0.0, 0.0, 0.3606], ["Si", 0.1667, 0.3333, 0.3606], ["Si", 0.3333, 0.6667, 0.3606], ["Si", 0.3333, 0.1667, 0.3606], ["Si", 0.5, 0.5, 0.3606], ["Si", 0.6667, 0.8333, 0.3606], ["Si", 0.5, 1.0, 0.3606], ["Si", 0.6667, 0.3333, 0.3606], ["Si", 0.8333, 0.6667, 0.3606], ["Si", 0.8333, 0.1667, 0.3606], ["C", 0.1667, 0.6667, 0.3474], ["C", 0.3333, 0.0, 0.3474], ["C", 0.1667, 0.1667, 0.3474], ["C", 0.3333, 0.5, 0.3474], ["C", 0.5, 0.8333, 0.3474], ["C", 0.5, 0.3333, 0.3474], ["C", 0.6667, 0.6667, 0.3474], ["C", 0.8333, 0.0, 0.3474], ["C", 0.6667, 0.1667, 0.3474], ["C", 0.8333, 0.5, 0.3474], ["C", 0.0, 0.8333, 0.3474], ["C", 0.0, 0.3333, 0.3474], ["H", 0.1667, 0.6667, 0.3252], ["H", 0.3333, 0.0, 0.3252], ["H", 0.1667, 0.1667, 0.3252], ["H", 0.3333, 0.5, 0.3252], ["H", 0.5, 0.8333, 0.3252], ["H", 0.5, 0.3333, 0.3252], ["H", 0.6667, 0.6667, 0.3252], ["H", 0.8333, 0.0, 0.3252], ["H", 0.6667, 0.1667, 0.3252], ["H", 0.8333, 0.5, 0.3252], ["H", 0.0, 0.8333, 0.3252], ["H", 0.0, 0.3333, 0.3252], ["Si", 0.9903, 0.4935, 0.9983], ["Si", 0.1641, 0.83, 0.0017], ["Si", 0.0033, 0.0033, 0.0006], ["Si", 0.1682, 0.3331, 0.9997], ["Si", 0.3279, 0.6652, 0.0016], ["Si", 0.3333, 0.1619, 0.9997], ["Si", 0.4924, 0.4939, 0.9999], ["Si", 0.658, 0.8246, 0.0013], ["Si", 0.4951, 0.9946, 0.0025], ["Si", 0.6637, 0.3327, 0.9984], ["Si", 0.8287, 0.6709, 0.9996], ["Si", 0.8331, 0.158, 0.9978], ["C", 0.158, 0.659, 0.0135], ["C", 0.3304, 0.9963, 0.0147], ["C", 0.1682, 0.1679, 0.0133], ["C", 0.3304, 0.4997, 0.0134], ["C", 0.4966, 0.8298, 0.0146], ["C", 0.4982, 0.3314, 0.0129], ["C", 0.66, 0.6603, 0.0136], ["C", 0.8298, 0.9937, 0.0128], ["C", 0.6673, 0.1641, 0.0114], ["C", 0.8299, 0.5016, 0.0118], ["C", 0.9988, 0.8337, 0.0127], ["C", 0.9968, 0.329, 0.0112], ["Si", 0.1643, 0.6644, 0.0524], ["Si", 0.3327, 0.9997, 0.0529], ["Si", 0.1674, 0.1672, 0.0522], ["Si", 0.3328, 0.4998, 0.0524], ["Si", 0.4995, 0.8326, 0.0531], ["Si", 0.4999, 0.3332, 0.0519], ["Si", 0.6652, 0.6647, 0.0525], ["Si", 0.8326, 0.9991, 0.0521], ["Si", 0.6674, 0.1664, 0.0516], ["Si", 0.8326, 0.5007, 0.0516], ["Si", 0.9999, 0.8334, 0.0522], ["Si", 0.9993, 0.3324, 0.0514], ["C", 0.1667, 0.5, 0.0654], ["C", 0.3333, 0.8333, 0.0654], ["C", 0.1667, 1.0, 0.0654], ["C", 0.3333, 0.3333, 0.0654], ["C", 0.5, 0.6667, 0.0654], ["C", 0.5, 0.1667, 0.0654], ["C", 0.6667, 0.5, 0.0654], ["C", 0.8333, 0.8333, 0.0654], ["C", 0.6667, 1.0, 0.0654], ["C", 0.8333, 0.3333, 0.0654], ["C", 0.0, 0.6667, 0.0654], ["C", 0.0, 0.1667, 0.0654], ["Si", 0.1667, 0.5, 0.1048], ["Si", 0.3333, 0.8333, 0.1048], ["Si", 0.1667, 1.0, 0.1048], ["Si", 0.3333, 0.3333, 0.1048], ["Si", 0.5, 0.6667, 0.1048], ["Si", 0.5, 0.1667, 0.1048], ["Si", 0.6667, 0.5, 0.1048], ["Si", 0.8333, 0.8333, 0.1048], ["Si", 0.6667, 1.0, 0.1048], ["Si", 0.8333, 0.3333, 0.1048], ["Si", 0.0, 0.6667, 0.1048], ["Si", 0.0, 0.1667, 0.1048], ["C", 0.1667, 0.6667, 0.1179], ["C", 0.3333, 0.0, 0.1179], ["C", 0.1667, 0.1667, 0.1179], ["C", 0.3333, 0.5, 0.1179], ["C", 0.5, 0.8333, 0.1179], ["C", 0.5, 0.3333, 0.1179], ["C", 0.6667, 0.6667, 0.1179], ["C", 0.8333, 0.0, 0.1179], ["C", 0.6667, 0.1667, 0.1179], ["C", 0.8333, 0.5, 0.1179], ["C", 0.0, 0.8333, 0.1179], ["C", 0.0, 0.3333, 0.1179], ["Si", 0.1667, 0.6667, 0.1571], ["Si", 0.3333, 0.0, 0.1571], ["Si", 0.1667, 0.1667, 0.1571], ["Si", 0.3333, 0.5, 0.1571], ["Si", 0.5, 0.8333, 0.1571], ["Si", 0.5, 0.3333, 0.1571], ["Si", 0.6667, 0.6667, 0.1571], ["Si", 0.8333, 0.0, 0.1571], ["Si", 0.6667, 0.1667, 0.1571], ["Si", 0.8333, 0.5, 0.1571], ["Si", 0.0, 0.8333, 0.1571], ["Si", 0.0, 0.3333, 0.1571], ["C", 1.0, 0.5, 0.1701], ["C", 0.1667, 0.8333, 0.1701], ["C", 0.0, 0.0, 0.1701], ["C", 0.1667, 0.3333, 0.1701], ["C", 0.3333, 0.6667, 0.1701], ["C", 0.3333, 0.1667, 0.1701], ["C", 0.5, 0.5, 0.1701], ["C", 0.6667, 0.8333, 0.1701], ["C", 0.5, 1.0, 0.1701], ["C", 0.6667, 0.3333, 0.1701], ["C", 0.8333, 0.6667, 0.1701], ["C", 0.8333, 0.1667, 0.1701], ["Si", 1.0, 0.5, 0.2095], ["Si", 0.1667, 0.8333, 0.2095], ["Si", 0.0, 0.0, 0.2095], ["Si", 0.1667, 0.3333, 0.2095], ["Si", 0.3333, 0.6667, 0.2095], ["Si", 0.3333, 0.1667, 0.2095], ["Si", 0.5, 0.5, 0.2095], ["Si", 0.6667, 0.8333, 0.2095], ["Si", 0.5, 1.0, 0.2095], ["Si", 0.6667, 0.3333, 0.2095], ["Si", 0.8333, 0.6667, 0.2095], ["Si", 0.8333, 0.1667, 0.2095], ["C", 0.1667, 0.6667, 0.2226], ["C", 0.3333, 0.0, 0.2226], ["C", 0.1667, 0.1667, 0.2226], ["C", 0.3333, 0.5, 0.2226], ["C", 0.5, 0.8333, 0.2226], ["C", 0.5, 0.3333, 0.2226], ["C", 0.6667, 0.6667, 0.2226], ["C", 0.8333, 0.0, 0.2226], ["C", 0.6667, 0.1667, 0.2226], ["C", 0.8333, 0.5, 0.2226], ["C", 0.0, 0.8333, 0.2226], ["C", 0.0, 0.3333, 0.2226], ["H", 0.1667, 0.6667, 0.2449], ["H", 0.3333, 0.0, 0.2449], ["H", 0.1667, 0.1667, 0.2449], ["H", 0.3333, 0.5, 0.2449], ["H", 0.5, 0.8333, 0.2449], ["H", 0.5, 0.3333, 0.2449], ["H", 0.6667, 0.6667, 0.2449], ["H", 0.8333, 0.0, 0.2449], ["H", 0.6667, 0.1667, 0.2449], ["H", 0.8333, 0.5, 0.2449], ["H", 0.0, 0.8333, 0.2449], ["H", 0.0, 0.3333, 0.2449], ["Si", 0.1875, 0.4, 0.6679], ["O", 0.9556, 0.9114, 0.7111], ["Sm", 0.5075, 0.1544, 0.9381], ["O", 0.4414, 0.7644, 0.701], ["O", 0.6755, 0.0239, 0.6495], ["O", 0.7958, 0.8567, 0.8591], ["O", 0.5241, 0.8948, 0.8468], ["O", 0.3297, 0.3086, 0.9222], ["O", 0.2898, 0.1432, 0.8229], ["O", 0.1736, 0.8966, 0.784], ["O", 0.8273, 0.3111, 0.9152], ["O", 0.0287, 0.9991, 0.6043], ["Si", 0.2435, 0.2284, 0.8442], ["O", 0.3205, 0.5367, 0.9243], ["O", 0.6872, 0.729, 0.7254], ["Si", 0.9279, 0.0674, 0.9447], ["Sm", 0.6774, 0.0947, 0.826], ["Si", 0.8204, 0.3572, 0.7653], ["O", 0.8113, 0.9881, 0.7428], ["Si", 0.3204, 0.8243, 0.955], ["O", 0.3288, 0.6537, 0.6027], ["O", 0.3059, 0.3187, 0.7719], ["O", 0.8465, 0.5566, 0.9224], ["O", 0.5366, 0.4388, 0.7195], ["O", 0.5139, 0.7594, 0.6408], ["Si", 0.3282, 0.4202, 0.9449], ["O", 0.8692, 0.2033, 0.605], ["Si", 0.8491, 0.8581, 0.737], ["O", 0.6064, 0.0638, 0.9041], ["O", 0.6642, 0.329, 0.9651], ["O", 0.4242, 0.5615, 0.8013], ["O", 0.2449, 0.7063, 0.7915], ["Si", 0.0337, 0.9147, 0.7858], ["Si", 0.3152, 0.6248, 0.7163], ["O", 0.3675, 0.1198, 0.8958], ["O", 0.2783, 0.1307, 0.7358], ["Si", 0.1418, 0.5817, 0.7693], ["O", 0.321, 0.4933, 0.6472], ["O", 0.9646, 0.4742, 0.9644], ["O", 0.7978, 0.9879, 0.8095], ["Si", 0.8268, 0.8794, 0.8261], ["O", 0.4001, 0.5641, 0.736], ["O", 0.2792, 0.6693, 0.8808], ["O", 0.3119, 0.14, 0.6045], ["Si", 0.9237, 0.4652, 0.9316], ["O", 0.9726, 0.8805, 0.8169], ["O", 0.0342, 0.3631, 0.649], ["Si", 0.675, 0.6847, 0.8603], ["O", 0.1584, 0.4447, 0.7792], ["O", 0.3434, 0.1531, 0.9668], ["O", 0.8756, 0.265, 0.7469], ["Si", 0.7435, 0.5049, 0.6235], ["O", 0.1869, 0.3447, 0.9654], ["Si", 0.1842, 0.1834, 0.7525], ["O", 0.6378, 0.8, 0.9675], ["O", 0.0155, 0.0259, 0.9669], ["Si", 0.5789, 0.558, 0.8014], ["O", 0.2023, 0.5012, 0.6941], ["Sm", 0.386, 0.9293, 0.8803], ["Sm", 0.1662, 0.0627, 0.6925], ["Si", 0.7083, 0.5416, 0.9068], ["O", 0.0812, 0.5487, 0.9177], ["O", 0.8656, 0.1563, 0.8761], ["O", 0.3247, 0.6852, 0.9677], ["O", 0.8211, 0.7039, 0.9662], ["Si", 0.7714, 0.6001, 0.6684], ["O", 0.1551, 0.3385, 0.6021], ["Si", 0.5553, 0.575, 0.7379], ["O", 0.9667, 0.5157, 0.7709], ["O", 0.0085, 0.4849, 0.6027], ["O", 0.6859, 0.3555, 0.6058], ["O", 0.69, 0.2352, 0.8611], ["Si", 0.5947, 0.9165, 0.6238], ["O", 0.6965, 0.6932, 0.8212], ["Si", 0.7337, 0.7609, 0.9467], ["O", 0.373, 0.33, 0.8656], ["Sm", 0.6695, 0.8639, 0.6856], ["O", 0.1325, 0.3855, 0.8838], ["O", 0.8679, 0.5437, 0.648], ["O", 0.335, 0.8641, 0.9236], ["O", 0.5085, 0.9778, 0.6052], ["O", 0.4427, 0.9967, 0.7986], ["O", 0.6283, 0.2646, 0.6941], ["Si", 0.6639, 0.3988, 0.714], ["O", 0.4942, 0.5392, 0.6041], ["Si", 0.0301, 0.2105, 0.8863], ["O", 0.7134, 0.3842, 0.7448], ["O", 0.2044, 0.6382, 0.7381], ["Si", 0.416, 0.605, 0.6239], ["O", 0.9051, 0.8094, 0.7638], ["O", 0.6169, 0.5805, 0.7685], ["O", 0.7457, 0.5995, 0.8746], ["Si", 0.7446, 0.1955, 0.8894], ["O", 0.1673, 0.8524, 0.6035], ["O", 0.6543, 0.6413, 0.9222], ["Sm", 0.7822, 0.2489, 0.667], ["O", 0.6289, 0.4947, 0.6475], ["O", 0.6863, 0.8755, 0.6023], ["Si", 0.9032, 0.1522, 0.7301], ["Si", 0.1701, 0.9944, 0.6182], ["O", 0.4696, 0.4874, 0.9656], ["O", 0.8096, 0.6429, 0.6028], ["Si", 0.0204, 0.3489, 0.6149], ["Si", 0.271, 0.4114, 0.7947], ["O", 0.78, 0.7521, 0.668], ["O", 0.842, 0.1341, 0.6982], ["O", 0.0983, 0.1433, 0.8639], ["O", 0.8241, 0.912, 0.9298], ["O", 0.1761, 0.9859, 0.6507], ["Sm", 0.3591, 0.6741, 0.8395], ["O", 0.5787, 0.3743, 0.9046], ["O", 0.0229, 0.1686, 0.9189], ["O", 0.1703, 0.2493, 0.6749], ["O", 0.2112, 0.3395, 0.8244], ["O", 0.076, 0.0759, 0.7759], ["Si", 0.2067, 0.5361, 0.9021], ["Si", 0.2781, 0.8667, 0.805], ["O", 0.7906, 0.5441, 0.6986], ["O", 0.4713, 0.968, 0.9684], ["O", 0.0791, 0.2112, 0.7315], ["O", 0.8476, 0.1381, 0.9634], ["O", 0.5576, 0.4103, 0.8118], ["Sm", 0.4557, 0.2074, 0.7885], ["Si", 0.4059, 0.2843, 0.8954], ["O", 0.5101, 0.6238, 0.8626], ["O", 0.7158, 0.2655, 0.7901], ["O", 0.2457, 0.8289, 0.8369], ["O", 0.1793, 0.825, 0.9679]]}, "definitions": "The barrier for holes is the channel's valence edge less the insulator's, and that for electrons is the insulator's conduction edge less the channel's. By our own rule, the glass's valence edge passes over one filled level for every 20 anions, which in oxides usually puts it 0.2 to 0.7 eV under the highest, and with nitrogen can put it further. Its conduction edge passes over up to as many empty levels that are spread over fewer than ten atoms.", "run_times": ["r²SCAN and HSE06 on the channel's crystal in our DFT code (8 atoms): 8 s on 16 vCPUs (Intel Xeon).", "melt, quench and vibrations of the glass with PET-MAD, 6 runs (116 atoms): 2,537 to 2,732 s each on 4 vCPUs (AMD EPYC).", "r²SCAN relaxation of the glass in our DFT code, 6 runs (116 atoms): 136 to 487 s each on 16 vCPUs (AMD EPYC, Intel Xeon).", "levels of the glass in our DFT code, once with HSE06 and twice with dielectric-dependent PBE0, 6 runs (116 atoms): 236 to 790 s each on 16 vCPUs (AMD EPYC, Intel Xeon).", "melt and quench of the insulator on the channel with PET-MAD, 10 runs (296 atoms): 778 to 2,028 s each on 16 vCPUs (AMD EPYC, Intel Xeon).", "r²SCAN relaxation of the stack in our DFT code, 10 runs (392 atoms): 199 to 335 s each on 16 vCPUs (AMD EPYC, Intel Xeon)."]}